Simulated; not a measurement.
{"formula": "YAlO3", "space_group": "Pnma", "property": "surface energy and band edges", "of": {"face": "(1 1 0)", "termination": "O, with half a plane of O at 0.09 Å and Y at 0.32 Å beneath it as cut"}, "method": {"name": "r²SCAN on a slab, with HSE06 for the band edges that are marked so", "program": "dft", "known_error": "In our tests on ten faces, ionisation energies were on average 0.4 eV off in HSE06 and 0.8 in r²SCAN, and up to 1.1 and 1.7 too low (MgO), and seven faces' affinities 0.3 and 0.4 eV off on average, and up to 0.9 and 1.2; the surface energy is untested."}, "notes": ["The band edges are the crystal's own, and leave out the face's states in the gap.", "The cut isn't flat, but goes round some atoms.", "The cut breaks 17.0 Y–O (2.29 to 2.58 Å) and 12.7 Al–O (1.90 to 1.92 Å) bonds per nm², for the two new faces together.", "The slab is bare and stoichiometric. A learned potential (PET-OMat) chose its cut and starting positions, from which r²SCAN relaxed it, with its middle held. A reconstruction may have been missed.", "The remaining notes are on the crystal's structure and ground state.", "The gap in r²SCAN is typically 20 to 30% too narrow, by our tests."], "caution": "Some of these results are doubtful; see the notes after them.", "values": {"surface_energy_J_per_m2": 1.97, "ionisation_energy_eV": 7.0, "electron_affinity_eV": 0.74, "ionisation_energy_hse06_eV": 7.72, "electron_affinity_hse06_eV": 0.36, "gap_at_face_eV": 4.63, "filled_surface_states_above_valence_top_eV": 0.55, "empty_surface_states_below_conduction_bottom_eV": 1.08, "tensile_surface_stress_averaged_over_directions_N_per_m": -0.1, "outer_atoms_move_out_from_slab_middle_A": {"O": -0.15}}, "structure": {"cell": {"a": 5.326, "b": 7.378, "c": 5.18}, "sites": [["Y", "4c", 0.0528, 0.25, 0.4879], ["Al", "4a", 0, 0, 0], ["O", "4c", 0.4783, 0.25, 0.584], ["O", "8d", 0.2066, 0.5443, 0.7063]], "relaxed_in": "r²SCAN", "starting_structure": "a calculated one from the Materials Project", "slab": {"atoms": 100, "thickness_A": 21.6, "surface_cell": {"a": 5.18, "b": 9.1, "gamma": 90.0}}}, "ground_state": {"method": "r²SCAN", "program": "dft", "energy_above_hull_meV_per_atom": 0, "magnetic_order": "none"}, "notes_on_the_results": {"notes": ["The gap is wider than any in our tests, so the band edges may be off by more than in those."]}, "run_times": {"this_property": ["The learned potential PET-OMat, screening and relaxations of candidate slabs, 5 runs (at most 128 atoms): from 71 s (1 face) to 7.2 min (12 faces) on 16 vCPUs, summing to 14 min.", "r²SCAN relaxation in a fixed cell, 6 runs (cell with vacuum): from 66 s (40 atoms, 12 k-points, 5 steps) to 5.7 min (100 atoms, 8 k-points, 8 steps) on 16 vCPUs, summing to 18 min.", "r²SCAN single point, 8 runs: from 7 s (20 atoms, 72 k-points) to 51 s (40 atoms, 12 k-points, cell with vacuum) on 4 vCPUs (AMD EPYC), summing to 3.7 min.", "r²SCAN single point, 8 runs: from 9 s (20 atoms, 1,089 k-points) to 1.8 min (60 atoms, 121 k-points, cell with vacuum) on 16 vCPUs, summing to 5.8 min.", "r²SCAN single point with band energies, 3 runs (12 k-points, cell with vacuum): from 66 s (60 atoms, bands at 22 k-points) to 5.1 min (100 atoms, bands at 18 k-points) on 16 vCPUs, summing to 8.8 min.", "r²SCAN single point with band energies, 2 runs (20 atoms, bands at 1 k-point): 5 s (24 k-points) and 6 s (32 k-points) on 4 vCPUs (AMD EPYC).", "HSE06 single point with band energies (20 atoms, 24 k-points, bands at 4 k-points): 1.8 min on 16 vCPUs (Intel Xeon).", "HSE06 single point, 3 runs (6 k-points, cell with vacuum): from 2.1 min (40 atoms) to 23 min (60 atoms) on 16 vCPUs, summing to 28 min.", "Together these used 20 vCPU-hours.", "These runs were for 4 cuts of its faces together."]}}